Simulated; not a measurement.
{"formula": "Sc2ZrCo", "space_group": "Cmcm", "property": "plasma frequency and Fermi velocity", "method": {"name": "r²SCAN", "program": "The DFT code and BoltzTraP2 26.3.1", "known_error": "In our tests on 28 metals, its plasma frequencies missed the measured ones by 13% in the median and were mostly too high, most of all in the magnets Fe and FeSn, at 1.7 and 2.6 times the measured."}, "notes": ["BoltzTraP2 interpolated the bands from 599 irreducible k-points. The sums over the Fermi surface are at 300 K, without spin–orbit coupling. The plasma frequency is Drude's, unscreened. All electrons are taken to have one mean free path λ, which isn't calculated. Correlations that make electrons heavier are left out.", "The remaining notes are on the crystal's structure and ground state.", "r²SCAN puts the magnetic metals Cr, Fe and Co too low in energy beside many of their compounds, so one that has been made can seem unstable, most of all where that element is among its competing phases."], "values": {"plasma_frequency_eV": 2.77, "rms_fermi_velocity_1e5_m_per_s": 2.74, "resistivity_times_mean_free_path_1e-16_ohm_m2": 19.2, "lowest_plasma_frequency_eV": 1.45, "highest_plasma_frequency_eV": 3.97, "resistivity_times_mean_free_path_along_best_axis_1e-16_ohm_m2": 9.93, "resistivity_times_mean_free_path_along_worst_axis_1e-16_ohm_m2": 52.3}, "structure": {"cell": {"a": 3.302, "b": 10.996, "c": 8.872}, "sites": [["Sc", "8f", 0, 0.1386, 0.071], ["Zr", "4c", 0, 0.4255, 0.25], ["Co", "4c", 0, 0.7553, 0.25]], "relaxed_in": "r²SCAN", "starting_structure": "a calculated one from the Alexandria database"}, "ground_state": {"method": "r²SCAN", "program": "dft", "energy_above_hull_meV_per_atom": 52, "magnetic_order": "none"}, "notes_on_the_results": {"notes": ["The plasma frequency is 3.97 eV along a, 2.26 along b and 1.45 along c, with a root mean square of 2.77. On their own k-mesh, these sums have 0.79 states per eV and atom at the Fermi level.", "The resistivity times λ is 9.93 × 10⁻¹⁶ Ω m² along a, 27.4 along b and 52.3 along c, with a harmonic mean of 19.2."]}, "run_times": {"this_property": ["r²SCAN single point with band energies (8 atoms, 288 k-points, bands at 96 k-points): 21 s on 4 vCPUs (AMD EPYC).", "r²SCAN single point with band energies, 4 runs (8 atoms, 288 k-points): from 10 s (bands at 238 k-points) to 17 s (bands at 320 k-points) on 16 vCPUs (AMD EPYC), summing to 55 s.", "BoltzTraP2, band interpolation and Boltzmann transport, 3 runs (8 atoms, 8 bands): from 3 s (238 irreducible k-points) to 4 s (599 irreducible k-points) on 4 vCPUs (AMD EPYC), summing to 11 s.", "Together these used 17 vCPU-minutes."]}}